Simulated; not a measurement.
{"formula": "K3Li3MgI8", "space_group": "R-3m", "property": "electric field gradients and quadrupole couplings", "method": {"name": "r²SCAN+rVV10", "program": "dft", "known_error": "In our tests on 74 crystals, 83 quadrupole couplings of various elements lay typically 10% from the measured ones, and within 25% four times in five, though small ones can be far off."}, "notes": ["The gradients are for atoms at rest. Vzz is the tensor's principal value of largest size. A coupling is the size of eQVzz/h, for the isotope's tabulated quadrupole moment Q (Stone, IAEA, INDC(NDS)-0833, 2021). A site's number counts its element's sites in the structure's order.", "Spin–orbit coupling is left out, which can move the gradients at and beside I. In our tests it moved some heavy elements' by next to nothing, and Bi's in Bi₂Se₃ by over half.", "The remaining notes are on the crystal's structure and ground state.", "The gap of a halide in r²SCAN+rVV10 is typically 25 to 35% too narrow, by our tests.", "With spin–orbit coupling a gap in r²SCAN+rVV10 is usually too narrow, so it needn't be nearer the real one than the gap without."], "structure": {"cell": {"a": 8.771, "c": 23.859}, "sites": [["K", "9d", 0.5, 0, 0.5], ["Li", "9e", 0.5, 0, 0], ["Mg", "3a", 0, 0, 0], ["I", "6c", 0, 0, 0.2639], ["I", "18h", 0.1636, 0.8364, 0.0681]], "relaxed_in": "r²SCAN+rVV10", "starting_structure": "a calculated one from the Alexandria database"}, "values": {"sites": {"K": {"Vzz_1e21_V_per_m2": -1.21, "asymmetry": 0.19, "isotope": "39K", "quadrupole_coupling_size_MHz": 1.76, "highest_NQR_line_MHz": 0.886}, "Li": {"Vzz_1e21_V_per_m2": 0.008, "asymmetry": 0.24, "isotope": "7Li", "quadrupole_coupling_size_MHz": 0.0075, "highest_NQR_line_MHz": 0.0038}, "Mg": {"Vzz_1e21_V_per_m2": 0.145, "asymmetry": 0.0, "isotope": "25Mg", "quadrupole_coupling_size_MHz": 0.698, "highest_NQR_line_MHz": 0.21}, "I1": {"Vzz_1e21_V_per_m2": 3.29, "asymmetry": 0.0, "Vzz_axis": "along c", "isotope": "127I", "quadrupole_coupling_size_MHz": 54.7, "highest_NQR_line_MHz": 16.4}, "I2": {"Vzz_1e21_V_per_m2": 9.24, "asymmetry": 0.32, "Vzz_axis": "towards a neighbouring Mg", "isotope": "127I", "quadrupole_coupling_size_MHz": 154, "highest_NQR_line_MHz": 45.2}}}, "ground_state": {"method": "r²SCAN+rVV10", "program": "dft", "energy_above_hull_meV_per_atom": 30, "magnetic_order": "none"}, "notes_on_the_results": {"notes": ["By Löwdin's projections, I1's p orbital along the axis of Vzz holds 1.90 electrons, and the two across it 1.91 each on average; I2's p orbital along the axis of Vzz holds 1.88 electrons, and the two across it 1.91 each on average. These counts move charge from anions to cations, so they compare only between sites with like neighbours, and to about 0.03 electron. In our tests an imbalance of under 0.2 electron followed the gradient poorly."]}, "run_times": {"this_property": ["r²SCAN+rVV10 single point with electric field gradients (15 atoms, 108 k-points): 11 s on 16 vCPUs (Intel Xeon).", "r²SCAN+rVV10 single point (15 atoms, 108 k-points): 20 s on 16 vCPUs (Intel Xeon).", "Together these used 8.3 vCPU-minutes."]}}